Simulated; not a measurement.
{"formula": "TlBiS2", "space_group": "R-3m", "property": "self-trapping of a carrier as a small polaron", "of": {"carrier": "hole"}, "method": {"name": "r²SCAN+rVV10 supercell at one k-point, searched from several distortions in PBEsol, with the carrier's self-interaction avoided by taking its energy from an orbital of the distorted, neutral cell and its forces from a run with a twentieth of it", "program": "VASP 6.6.1, with our DFT code for the permittivities", "known_error": "In 34 cases in oxides and halides, of which only three were free holes, it agreed with measurement on whether a carrier traps itself."}, "notes": ["A starting distortion around a single atom was calculated for S, Tl and Bi.", "The values leave out spin–orbit coupling.", "The remaining notes are on the crystal's structure and ground state.", "The ground state's two gaps alone don't show whether spin–orbit coupling has inverted the bands.", "Without spin–orbit coupling, the gap in r²SCAN+rVV10 of a compound of Pb, Bi or Po can be far wider than the real one, as it is in PbTe and Bi₂Te₃.", "With spin–orbit coupling a gap in r²SCAN+rVV10 is usually too narrow, unless the bands are inverted, so it needn't be nearer the real one than the gap without."], "structure": {"cell": {"a": 4.095, "c": 22.098}, "sites": [["Tl", "3a", 0, 0, 0], ["Bi", "3b", 0, 0, 0.5], ["S", "6c", 0, 0, 0.2376]], "relaxed_in": "r²SCAN+rVV10", "starting_structure": "a measured one from the Crystallography Open Database"}, "values": {"trapping_energy_eV": 0.0}, "ground_state": {"method": "r²SCAN+rVV10", "program": "our DFT code", "energy_above_hull_meV_per_atom": 0, "magnetic_order": "none"}, "notes_on_the_results": {"notes": ["The supercell has 48 atoms, and its images lie 11.3 Å apart. In that cell, at one mean-value k-point, away from Γ, VASP relaxed five starting distortions with PBEsol, in which none bound the hole, and then the likeliest of them with r²SCAN+rVV10. In r²SCAN+rVV10, at that k-point, the undistorted cell's highest filled orbital is 60% on S, 23% on Tl and 17% on Bi, counting only what lies within spheres about the atoms.", "No self-trapped hole was found. From the likeliest starting structure it spread too far to count as localised in both functionals, even when the forces that it exerts on the atoms were artificially increased. So the trapping energy is given as 0. A large polaron, wider than the cell, isn't ruled out."]}, "run_times": {"this_property": ["Our DFT code, r²SCAN single point, 2 runs (4 atoms): 3 s (100 k-points) and 3 s (392 k-points) on 4 vCPUs (AMD EPYC).", "Our DFT code, r²SCAN single point with band energies, 2 runs (4 atoms, 256 k-points): 3 s (bands at 14 k-points) and 5 s (bands at 150 k-points) on 4 vCPUs (AMD EPYC).", "Our DFT code, r²SCAN DFPT Γ-point phonons, permittivity and Born charges with their ground state (4 atoms, 392 k-points, further k-points of its own for the field's response): 30 s on 16 vCPUs (Intel Xeon).", "Our DFT code, r²SCAN DFPT Γ-point phonons with their ground state (4 atoms, 1,728 k-points): 38 s on 16 vCPUs (Intel Xeon).", "pydefect, finite-size charge corrections, 2 runs: 2 to 3 s each on 4 vCPUs (AMD EPYC)."]}}